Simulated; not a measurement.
{"formula": "Ba3Al3As5", "space_group": "R-3c", "property": "point defect", "of": {"defect": "As vacancy", "site": ["As", "18e", 0.6306, 0, 0.25]}, "method": {"name": "r²SCAN+rVV10 supercell at one k-point, searched from several starting structures in PBEsol, corrected for its size, and set against HSE06's band edges", "program": "VASP 6.6.1, with our DFT code for the band edges and the permittivity, and pydefect 0.10.1 for the correction", "known_error": "Seven anion vacancies' levels were 0.6 eV from measured ones on average; formation energies were 0.5 eV off for Schottky and Frenkel pairs, nearly all in halides, and a like calculation of neutral oxygen vacancies was 0.8 eV off."}, "notes": ["The remaining notes are on the crystal's structure and ground state.", "The gap in r²SCAN+rVV10 is typically 20 to 30% too narrow, by our tests."], "caution": "Some of these results are doubtful; see the notes after them.", "values": {"host_band_gap_eV": 1.95, "stable_charges": [3, 2, 1, 0, -1], "further_charges_may_be_stable": true, "transition_levels": [{"charges": "+3/+2", "above_valence_band_eV": 0.03, "below_conduction_band_eV": 1.92}, {"charges": "+2/+1", "above_valence_band_eV": 0.05, "below_conduction_band_eV": 1.9}, {"charges": "+1/0", "above_valence_band_eV": 1.37, "below_conduction_band_eV": 0.58}, {"charges": "0/-1", "above_valence_band_eV": 1.55, "below_conduction_band_eV": 0.4}], "formation_energy_with_fermi_level_at_valence_band_top_eV": {"+3": 0.36, "+2": 0.39, "+1": 0.44, "0": 1.81, "-1": 3.36}, "formation_energy_with_fermi_level_in_mid_gap_eV": 1.41, "growth_for_these_energies": {"favours_the_defect": "most", "chemical_potentials_from_elements_at_0_K_eV": {"As": -1.3}, "in_equilibrium_with": ["elemental Al", "solid Ba₃Al₂As₄ from the Materials Project"]}, "opposite_growth": {"chemical_potentials_from_elements_at_0_K_eV": {"As": -0.17}, "in_equilibrium_with": ["solid AlAs from the Materials Project", "solid BaAs₃ from the Materials Project"], "adds_to_formation_energy_eV": 1.13}, "unpaired_electrons": {"+3": 0, "+2": 1, "+1": 0, "0": 1, "-1": 0}, "capture_of_a_carrier": {"charge_before": 0, "captures": "hole", "zero_phonon_line_eV": 1.37, "relaxation_energy_eV": 0.44, "mean_phonon_energy_meV": 24, "huang_rhys_factor": 18.3, "classical_barrier_to_nonradiative_capture_eV": 0.48, "emission_peak_if_radiative_eV": 0.92, "emission_width_at_300_K_eV": 0.37}}, "structure": {"cell": {"a": 14.969, "c": 29.713}, "sites": [["Ba", "6a", 0, 0, 0.25], ["Ba", "12c", 0, 0, 0.1017], ["Ba", "36f", 0.0243, 0.472, 0.3272], ["Al", "18e", 0.271, 0, 0.25], ["Al", "36f", 0.0315, 0.4767, 0.0489], ["As", "18e", 0.6306, 0, 0.25], ["As", "36f", 0.0393, 0.2237, 0.9313], ["As", "36f", 0.0633, 0.1988, 0.3117]], "relaxed_in": "r²SCAN+rVV10", "starting_structure": "a measured one from the Crystallography Open Database"}, "ground_state": {"method": "r²SCAN+rVV10", "program": "our DFT code", "energy_above_hull_meV_per_atom": 0, "magnetic_order": "none"}, "notes_on_the_results": {"notes": ["Charges from +3 to −1 were calculated, in a supercell of 66 atoms whose images lie 13.1 Å apart. There, at one mean-value k-point, away from Γ, VASP relaxed 15 defect structures with PBEsol, and then, with r²SCAN+rVV10, the best at each charge that the defect held. A relaxation stops, often at its first step in the second functional, once it is predicted to gain under 4 meV more in the first or 8 meV in the second, and that gain is counted. One that runs out of steps may have up to 50 meV left. The size correction (after Kumagai and Oba) uses a static permittivity of 16.1. Of three sites it is on the one that is lowest at a charge of +3, by 0.18 and 0.88 eV in PBEsol. Its other charges were started only there, and on another site its levels may differ.", "Aligned by the mean electrostatic potential, HSE06's valence-band top lies 0.22 eV below r²SCAN+rVV10's, and its conduction-band bottom 0.13 eV above r²SCAN+rVV10's, whose gap is 1.60 eV with the supercell's settings. Unless it is said below, a deep level stays put while those edges move, so its depth changes by that edge's shift.", "At a charge of +3, its 2 nearest Al (at first 2.41 Å away) move about 0.4 Å outwards. At a charge of +2, with one unpaired electron and 72% of the atoms' spin on two Al and six As, its 2 nearest Al (at first 2.41 Å away) move about 0.1 Å outwards. At a charge of +1, its 2 nearest Al (at first 2.41 Å away) move about 0.35 Å inwards. At a charge of 0, with one unpaired electron and 61% of the atoms' spin on two Al and two As, its 2 nearest Al (at first 2.41 Å away) move about 0.4 Å inwards. At a charge of −1, its 2 nearest Al (at first 2.41 Å away) move by 0.3 to 0.6 Å inwards.", "At a charge of 0 the defect can capture a hole from the valence-band top, which frees 1.37 eV. The atoms then move, by 4.6 amu^½ Å in mass-weighted distance, and give 0.44 eV to phonons, so the emission peaks at 0.92 eV. Of that relaxation, 0.10 eV is the correction for the cell's size, mostly for the ions' polarisation beyond it. The motion and its forces are only those within the cell. By the forces that set off that motion, the phonons' mean energy is 24 meV, and so the Huang–Rhys factor is 18. That makes the band 0.24 eV wide at half its height in the cold, and 0.37 eV at 300 K. The two states' parabolas cross 0.48 eV up, which is the classical barrier to capture without light. Any error in HSE06's gap passes into these energies. Stiff modes rule the phonons' mean energy, so the Huang–Rhys factor is a lower bound. In our tests in GaN, this method's emission peaks were 0.15 to 0.9 eV too low.", "That near the valence-band top, and at so high a charge, (+3/+2) and (+2/+1) may not lie in the gap at all, given the error of the correction for the cell's size.", "With the Fermi level at the conduction-band bottom, Al on As's site and a distant vacancy of Al together cost 2.0 eV less, so there this vacancy may turn into such a pair. A separate search, for the crystal's doping limits, found this defect lower, with a formation energy at the valence-band top of 5.03 eV at a charge of −2, 6.75 eV at −3 and 8.66 eV at −4, though perhaps on another site. So a stable charge or a level may be missing or wrong here.", "The level (+3/+2) lies inside r²SCAN's own valence band, and would leave the gap if it moved with that edge to HSE06's. The level (+2/+1) lies inside r²SCAN's own valence band, and would leave the gap if it moved with that edge to HSE06's. The charges +2 and 0 are stable by 0.09 eV at most, which is within this method's error, so they may not all be stable."]}, "run_times": {"this_property": ["Our DFT code, r²SCAN single point, 2 runs (66 atoms): 17 s (9 k-points) and 25 s (3×3×3 k-mesh) on 16 vCPUs (AMD EPYC).", "Our DFT code, r²SCAN single point with band energies, 3 runs (66 atoms): from 31 s (16 k-points, bands at 4 k-points) to 75 s (9 k-points, bands at 25 k-points) on 16 vCPUs (AMD EPYC), summing to 2.9 min.", "Our DFT code, HSE06 single point (66 atoms, 4 k-points): 9.6 min on 32 vCPUs (AMD EPYC).", "Our DFT code, r²SCAN DFPT Γ-point phonons, permittivity and Born charges with their ground state (66 atoms, 2×2×2 k-mesh, further k-points of its own for the field's response): 7.6 min on 16 vCPUs (AMD EPYC).", "pydefect, finite-size charge corrections, 18 runs: 2 to 5 s each on 4 vCPUs (Intel Xeon), summing to 59 s.", "Its runs, timed or not, include those on the perfect crystal, and any on an element, but not those behind its hull of competing phases."]}}